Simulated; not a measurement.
{"formula": "LiTbSe2", "space_group": "R-3m", "property": "point defect", "of": {"defect": "Li on Tb's site"}, "method": {"name": "DD-RSH-CAM supercell at one k-point, with the atoms held where r²SCAN left them after a search in PBEsol, and corrected for its size", "program": "VASP 6.6.1, with our DFT code for the band gap and the permittivities, and pydefect 0.10.1 for the correction"}, "notes": ["Charges from 0 to −2 were calculated, in a supercell of 48 atoms whose images lie 10.7 Å apart. There, at one mean-value k-point, away from Γ, VASP relaxed nine defect structures with PBEsol, and then, with r²SCAN, the best at each charge that the defect held. A relaxation stops, often at its first step in the second functional, once it is predicted to gain under 4 meV more in the first or 8 meV in the second, and that gain is counted. One that runs out of steps may have up to 50 meV left. The size correction (after Kumagai and Oba) uses a static permittivity of 17 to 21 by axis.", "This Li has no valence electron left to give once the defect's charge is −2, so at 0 the further holes are on the host's atoms. Only the nearest neighbours are listed, so longer bonds may be left out.", "The remaining notes are on the crystal's structure and ground state.", "Tb is calculated as trivalent, with its 4f electrons held in the core, so their moment and levels are left out. Its PAW file is pslibrary's, regenerated with an added f projector that was set by agreement with VASP.", "The gap in r²SCAN is typically 20 to 30% too narrow, by our tests."], "caution": "The crystal's structure or ground state is in some doubt; see the notes after the results.", "structure": {"cell": {"a": 4.074, "c": 19.484}, "sites": [["Li", "3a", 0, 0, 0], ["Tb", "3b", 0, 0, 0.5], ["Se", "6c", 0, 0, 0.2507]], "relaxed_in": "r²SCAN", "starting_structure": "a calculated one from the Materials Project"}, "values": {"host_band_gap_eV": 2.66, "stable_charges": [0, -2], "further_charges_may_be_stable": true, "transition_levels": [{"charges": "0/-2", "above_valence_band_eV": 0.78, "below_conduction_band_eV": 1.88}]}, "ground_state": {"method": "r²SCAN", "program": "our DFT code", "energy_above_hull_meV_per_atom": 0, "magnetic_order_without_4f_moments": "none"}, "notes_on_the_results": {"notes": ["VASP then ran DD-RSH-CAM on three of the defect's structures and on the perfect cell, with the atoms held. Those are the states that were stable in r²SCAN or might become so, and the hybrid hasn't tested any other charge. The valence-band top is the perfect cell's highest level, moved by r²SCAN's step from its k-point to the true top, and the gap of 2.7 eV is DD-RSH-CAM's by our DFT code. The 4f electrons of Tb are held in the core, so any band edge, level or trapping that they would bring is left out. DD-RSH-CAM's share of exact exchange falls from 100% at short range to 16% at long range, which is the inverse of the crystal's electronic permittivity, and is half way between at 0.4 Å.", "As the Fermi level rises through the gap, the defect's charge goes from 0 to −2. (0/−2) lies 0.78 eV above the valence-band top and 1.88 eV below the conduction-band bottom. It takes more than one electron at once (negative U), and there the charge −1 lies 0.46 eV higher. No positive state was found to be stable in the gap.", "Counting from the valence-band top, the study from r²SCAN's energies, in HSE06's gap of 2.3 eV, has (0/−2) at 0.41 eV. That puts (0/−2) 1.89 eV below HSE06's conduction-band bottom.", "At a charge of −2, it has 6 Se at 2.88 to 2.91 Å, where Tb had 6 Se at 2.87 Å. At a charge of 0, it has 6 Se at 2.58 to 3.08 Å, where Tb had 6 Se at 2.87 Å, and lies 0.6 Å off the site, and 2 Se atoms have moved 0.8 Å towards the defect's site, and two Se have formed a bond of 2.44 Å.", "No run was made at a positive charge, since the search stops where PBEsol shows no level of the defect's own for more holes, so such a state isn't ruled out.", "The remaining notes are on the crystal's structure and ground state.", "Learned potentials relaxed some other structures of this formula and put them higher, and DFT didn't calculate them, so one may still be lower."], "on_the_method": {"known_error": "This sort of defect wasn't checked systematically, but donors' levels deeper than 0.1 eV were 0.4 eV from measured ones on average, and anion vacancies' 0.2 eV."}}, "run_times": {"this_property": ["Our DFT code, r²SCAN DFPT permittivity and Born charges with their ground state (4 atoms, 108 k-points, 864-point k-mesh for the field's response in a reduced basis, 1,176-point k-mesh for the sum of the electric susceptibility): 3.5 min on 4 vCPUs (AMD EPYC).", "Our DFT code, RPA@r²SCAN dielectric matrix at one q-point with its ground state (4 atoms, 4 k-points, 838 empty bands, 150 eV screening cutoff): 10 s on 4 vCPUs (Intel Xeon).", "Our DFT code, DD-RSH-CAM single point (4 atoms, 108 k-points): 12 s on 16 vCPUs (Intel Xeon).", "Our DFT code, DD-RSH-CAM's screened stand-in single point with band energies (4 atoms, 108 k-points, bands at 1 k-point): 15 s on 16 vCPUs (Intel Xeon).", "Our DFT code, r²SCAN single point (4 atoms, 108 k-points): 7 s on 4 vCPUs (AMD EPYC).", "Our DFT code, HSE06 single point with band energies (4 atoms, 108 k-points, bands at 1 k-point): 25 s on 16 vCPUs (AMD EPYC).", "Our DFT code, r²SCAN single point with band energies (4 atoms, 196 k-points, bands at 4 k-points): 8 s on 4 vCPUs (AMD EPYC).", "Our DFT code, r²SCAN DFPT Γ-point phonons, permittivity and Born charges with their ground state (4 atoms, 108 k-points, 864-point k-mesh for the field's response in a reduced basis, 1,176-point k-mesh for the sum of the electric susceptibility): 3.1 min on 4 vCPUs (Intel Xeon 6975P-C).", "Our DFT code, r²SCAN DFPT Γ-point phonons with their ground state (4 atoms, 392 k-points): 1.7 min on 4 vCPUs (Intel Xeon 6975P-C).", "pydefect, finite-size charge corrections, 15 runs: 2 to 4 s each on 4 vCPUs, summing to 38 s.", "Its runs, timed or not, include those on the perfect crystal, and the semilocal search for the defect's structures."]}}